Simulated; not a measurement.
{"step": "Ru(C2H5)* + O* → Ru(CH3CH)* + OH*", "face": "Ru(10-11)", "about": "Part of a network of reactions for the thermal atomic layer deposition of Ru on itself. The slab was cut from the crystal at rev-vdW-DF2's lattice (a = 2.711, c = 4.276 Å), and is 6.5 Å thick, with its lowest 50% of atoms held. In rev-vdW-DF2 its surface energy is 10% above that of the lowest face that was tried, (0001). In rev-vdW-DF2's tests of this slab with Cl, CO and an adatom, a finer k-mesh than the energies' moved an energy of adsorption by up to 0.02 eV (1.0%), a wider cell (where the site was the same) by 0.008 eV (0.4%), and more held layers by 0.09 eV (4.8%), where the percentages are of those energies' mean size.", "method": "Plane-wave PAW DFT in our DFT code. rev-vdW-DF2 made the structures and vibrations, from starts that learned potentials proposed, and r²SCAN+rVV10, optB88-vdW and RPBE are single points on those structures. optB88-vdW is close kin to rev-vdW-DF2, so their agreement shows little, and RPBE has no dispersion, so it binds large fragments too weakly. A star marks what is adsorbed. Each fragment is alone in its cell on a clean face, where a film that grows is crowded and rough. Energies are electronic, with no zero-point energy unless they say so. The slab is Ru56, with its lowest 28 atoms held, in a cell of 0.93 nm² by 25 Å, with a dipole correction. Its k-mesh is 2×2 shifted for structures and 3×3 for energies, which are extrapolated from a Gaussian smearing of 0.2 eV. Each energy had a search for lower electronic states. rev-vdW-DF2's also tested for a magnet, and the other methods have spin only where it found one. Wavenumbers are with the slab held still, so by the reduced mass the stretch of a bond to one of its atoms is too low, by up to about half where that atom is much the lighter. Reactants and products are each at their lowest found, and apart, from runs that aren't among those timed here. Atoms count as bonded within 1.22 times the sum of their covalent radii plus 0.1 Å, and hollows of different stacking aren't told apart.", "search": "The learned potential PET-MAD began 18 scans and 40 guesses with the bonds half made, and refined the lowest, which it also tried at 24 other places. Another learned potential climbed from 32 copies of the lowest tops. DFT tried 4 of the lowest paths, and a lower one may exist. Moves between sites and conformers are taken to be faster than the step. One calculator jumped between all these structures, which is the likely cause of any warning on its trajectory's energy.", "known_errors": ["Against 15 barriers of small molecules on Ru, Rh, Ir and NiAl, derived from measurements (three are those of functionals that match molecular beams, one of them RPBE), the mean absolute error was 0.41 eV (46% of the mean size) in rev-vdW-DF2, 0.50 (55%) in r²SCAN+rVV10, 0.35 (39%) in optB88-vdW and 0.16 (18%) in RPBE. On average rev-vdW-DF2 put the 7 from the gas 0.56 eV (77%) too low, the 5 splittings on the surface 0.29 eV (31%) too low and the 3 recombinations 0.28 eV (22%) too high. In rev-vdW-DF2, 29 differences between them of over 0.2 eV (0.87 on average) were 58% off, and 86% had the right sign. So rev-vdW-DF2 missed our pass mark (0.2 eV and 25%, with differences under 50% off and 85% right in sign). RPBE met it. Trends between faces are barely tested. No measured case had a halogen, a precursor or a large ligand, or was on Mo or a silicide.", "In all 26 whole reactions that were checked against tabulated enthalpies (of metal halides, carbonyls and RuO₄), all four methods put the way from the gaseous precursor to the film too far uphill, by a mean 1.6 to 1.9 eV a molecule (47% to 57% of the mean size). Their spread doesn't show this error, and how it's shared among the steps is unknown.", "A random 162 steps were searched again on PET-MAD alone, about three times as hard and from another seed. In rev-vdW-DF2 its top was over 0.1 eV lower (about 14% of a typical barrier) in 24, and that much higher in 11. Only 10 of the lower ones were converged saddles that lead to the products, and those were at most 0.5 eV lower.", "As a test of the program alone, VASP made r²SCAN+rVV10 single points on the same structures for 1099 steps of smaller fragments without spin. Its barriers differed from our DFT code's by a mean 0.004 eV (0.6% of their mean size), and by at most 0.03."], "outcome": "The top is a saddle that was converged on DFT's forces, with a negative curvature along its mode. DFT relaxations from its two sides gave the structures before and after it. Those could stop at 0.05 eV/Å, so either may be a shelf and no true minimum.", "top_above_the_reactants_eV": {"rev-vdW-DF2": 1.47, "r²SCAN+rVV10": 1.51, "optB88-vdW": 1.53, "RPBE": 1.68, "range": "0.21 eV, 14% of their mean size (0.06 eV without RPBE)"}, "reaction_energy_eV": {"rev-vdW-DF2": 0.42, "r²SCAN+rVV10": 0.33, "optB88-vdW": 0.57, "RPBE": 0.83, "range": "0.50 eV, 93% of their mean size (0.24 eV without RPBE)", "signs": "agree"}, "rates": {"about": "By transition-state theory, at kT/h over the highest in free energy of the top and the two sides, with no tunnelling, diffusion or count of equivalent paths. Where two fragments meet, a constant is per site, and is to be multiplied by both coverages. The adsorbate's atoms vibrate harmonically on a rigid slab, with imaginary modes and those under 50 cm⁻¹ raised to that, which understates the entropy of what is loosely bound.", "°C": [200, 300, 400], "forward": {"rev-vdW-DF2_zero_point_change_to_the_top_eV": -0.17, "rev-vdW-DF2_prefactor_over_the_top_at_300_°C_per_s": "1.7e+12", "log10_rate_constant_per_s": {"rev-vdW-DF2": [-1.7, 0.8, 2.6], "r²SCAN+rVV10": [-2.2, 0.4, 2.2], "optB88-vdW": [-2.3, 0.3, 2.1], "RPBE": [-3.9, -1.0, 1.0], "range": [2.2, 1.8, 1.6], "range_without_RPBE": [0.6, 0.5, 0.5]}}, "backward": {"rev-vdW-DF2_zero_point_change_to_the_top_eV": -0.09, "rev-vdW-DF2_prefactor_over_the_top_at_300_°C_per_s": "1.4e+13", "log10_rate_constant_per_s": {"rev-vdW-DF2": [3.0, 4.8, 6.1], "r²SCAN+rVV10": [1.5, 3.5, 5.0], "optB88-vdW": [3.9, 5.6, 6.7], "RPBE": [5.1, 6.6, 7.6], "range": [3.6, 3.1, 2.6], "range_without_RPBE": [2.4, 2.1, 1.7]}}}, "in_rev-vdW-DF2": {"apart": {"Ru(C2H5)*": "Ru to 4 Ru", "O*": "O to 3 Ru", "Ru(CH3CH)*": "Ru to 4 Ru; C to 2 Ru; H to 1 Ru", "OH*": "O to 3 Ru"}, "along_the_path": {"before": {"eV_against_the_top_on_the_structures_mesh": -1.19, "parting_C2–H3_Å": 1.11, "forming_H3–O9_Å": 3.22, "bonded": "Ru to 4 Ru; O to 3 Ru"}, "top": {"eV_against_the_top_on_the_structures_mesh": 0.0, "parting_C2–H3_Å": 1.57, "forming_H3–O9_Å": 1.17, "bonded": "Ru to 4 Ru; O to 3 Ru"}, "after": {"eV_against_the_top_on_the_structures_mesh": -0.09, "parting_C2–H3_Å": 2.22, "forming_H3–O9_Å": 1.0, "bonded": "Ru to 4 Ru; O to 3 Ru"}}, "at_the_top": {"bonds_to_the_slab_Å": {"Ru1–Ru(s)": [2.39, 2.51, 2.53, 2.58], "O9–Ru(s)": [2.09, 2.12, 2.13]}, "own_bonds_Å": {"Ru1–C2": 1.92, "C2–H4": 1.11, "C2–C5": 1.5, "C5–H6": 1.1, "C5–H7": 1.1, "C5–H8": 1.1, "H3–O9": 1.17}, "bader_charge_e": -0.61, "bader_charges_e": {"Ru1": 0.2, "C2": -0.4, "H3": 0.44, "H4": 0.03, "C5": 0.03, "H6": 0.02, "H7": 0.02, "H8": 0.02, "O9": -0.98}, "work_function_eV": {"clean": 5.2, "with_it": 4.61}, "d_band_centre_of_the_bonded_atoms_when_clean_eV": -1.38, "largest_move_of_a_slab_atom_Å": 0.15, "wavenumbers_cm-1": "1061i 55 85 117 136 151 180 234 275 285 413 512 550 645 867 917 1035 1093 1133 1200 1336 1417 1420 2903 2914 2955 3013", "structure_Å": "Ru1 0.00 0.00 1.47; C2 0.84 0.43 3.15; H3 1.95 0.91 2.16; H4 1.26 -0.47 3.64; C5 0.58 1.60 4.06; H6 1.52 1.91 4.55; H7 0.17 2.46 3.52; H8 -0.12 1.32 4.86; O9 2.76 1.29 1.40; Ru(s) 1.36 1.31 -0.21; Ru(s) 1.28 -1.44 -0.24; Ru(s) -1.36 1.37 0.06; Ru(s) -1.38 -1.55 0.06; Ru(s) 3.56 2.69 0.04; Ru(s) 3.57 -0.08 0.03"}}, "run_times": ["a search for a fragment's poses with the learned potential PET-MAD (64 atoms): 526 s on 16 vCPUs (Intel Xeon).", "a search for a step's saddles with the learned potential PET-MAD (65 atoms): 533 s on 16 vCPUs (AMD EPYC).", "rev-vdW-DF2 search for a saddle and its ends in our DFT code, with the learned potential PET-MAD choosing the steps, 2 runs (65 atoms): 292 to 757 s each on 16 vCPUs (AMD EPYC).", "rev-vdW-DF2 relaxation of a slab in our DFT code (56 atoms): 27 s on 16 vCPUs (AMD EPYC).", "rev-vdW-DF2 single point on a slab in our DFT code, with a search for lower electronic states, 3 runs (56 to 65 atoms): 19 to 386 s each on 16 vCPUs (AMD EPYC, Intel Xeon).", "r²SCAN+rVV10 single point on a slab in our DFT code, with a search for lower electronic states, 2 runs (56 to 65 atoms): 107 to 148 s each on 16 vCPUs (AMD EPYC).", "optB88-vdW single point on a slab in our DFT code, with a search for lower electronic states, 2 runs (56 to 65 atoms): 66 to 68 s each on 16 vCPUs (AMD EPYC, Intel Xeon).", "RPBE single point on a slab in our DFT code, with a search for lower electronic states, 2 runs (56 to 65 atoms): 29 to 55 s each on 16 vCPUs (AMD EPYC).", "searches for saddles and their ends with a learned potential, and not DFT (65 atoms): 15 s on one shared H100.", "rev-vdW-DF2 force constants of an adsorbate by finite differences in our DFT code, 2 runs (65 atoms): 333 to 407 s each on 16 vCPUs (AMD EPYC)."]}